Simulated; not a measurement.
{"case": "N in place of Si at the interface of MoSi₂(001) on Si(110)", "method": "The results below are calculated by density functional theory, and not measured. Each follows the name of its functional. The learned potential PET-MAD relaxed 233 starting structures. From its lowest, undistorted sites, forms found in other regions and displacements of the best, r²SCAN in our DFT code (PAW, 500 eV, Gaussian smearing of 0.1 eV) relaxed 35 to 0.02 eV/Å on a shifted 3×3 k-mesh, and gave the listed sites' values on 6×5. The slab has a dipole correction. Its two ends are held, at the distance that PET-MAD's relaxation or else the clean cell gave, unless r²SCAN's stress across it was over 0.3 GPa and so reset that. HSE06, also in our DFT code, ran on the whole cell at r²SCAN's structures. Its value is its difference from r²SCAN on 4×3, added to r²SCAN's. Taking that on 3×3 instead moves the energies and shifts that are given by up to 0.04 eV. For 4 of HSE06's sites our DFT code warned that a state with a gap or unpaired electrons might lie lower, which wasn't pursued. Band edges are the bulk crystal's in the same functional, placed in the cell by the potential at its atoms. For the lower density, only each region's lowest site, and any undistorted rival of a distorted one, were relaxed again by r²SCAN in a wider cell, with spin where they had it and values on 3×3. The meshes leave a change of under about 0.03 eV between the densities unresolved. A site has spin only where a moment is given. Nothing has spin–orbit coupling.", "check_against_measurements": "This method failed its check against measurements: r²SCAN missed 14 segregation and partition energies at silicides and germanides by 0.46 eV (root mean square), against 0.28 eV for guessing zero, though nearly all of those rest on one study each and about half weren't at equilibrium. Its shifts at the lowest site missed 22 measured changes in the effective barrier, mostly at unknown densities of dopant, by 0.26 eV, against 0.29 eV for guessing no change, and had the right sign for only 11 of the 15 that were 0.1 eV or more. No measurement tested the segregation energy from the semiconductor's interior, which site is lowest, the barriers themselves, or any value in HSE06 or at the lower density.", "numerical_checks": "In 24 cases at contacts, r²SCAN single points in VASP came within 0.08 eV of our DFT code's for one segregation energy each and any shift, and a finer k-mesh moved those by up to 0.04 eV. A longer search found no lower site for that energy but for a form of Se in Si that only a dense sheet can take. A slab thinner by a fifth moved four dopants' energies at one contact by up to 0.07 eV from the semiconductor's interior and 0.13 eV from the metal's.", "limits": "This is one ordered interface at 0 K, with one dopant atom in each cell. It has no steps, dislocations, vacancies, clusters or second phases, which can dominate a real sample, and nothing tests whether so much of the dopant would dissolve.", "interface": "Calculated figures here are r²SCAN's, unless another method is named. MoSi₂ (C11b, space group I4/mmm, with a = 3.20 and c = 7.82 Å before straining) is laid with its (001) face on Si(110), and its [0 1 0] direction along the semiconductor's [1 −1 1]. The semiconductor has r²SCAN's own lattice, and the contact is strained to fit it, by −1.8% along that direction and +4.1% across it. That leaves it under a mean tension of 3.4 GPa, which a relaxed film lacks. That stress lowers a dopant's energy inside the contact by about 0.11 eV for each 5 Å³ that it adds, and does the opposite for one that shrinks the crystal. This orientation was picked because it fits a small cell, and needn't be the one in which a real film grows. The Si ends in a plane of 4 Si (a whole one has 6). The next plane has 3 Si, and the one over it 6 Mo. The bonds from the semiconductor to the contact, up to 1.2 times the sum of the covalent radii, are 12 Si–Mo of 2.51 to 2.69 Å and 6 Si–Si of 2.34 to 2.65 Å. The slab has 29 Å of the semiconductor under 16 Å of the contact. The contact's far face is held on the strained crystal's sites, and is bare. Hydrogen closes every bond of the semiconductor's far face. The learned potential PET-MAD searched over where each crystal ends and how the two lie, with single atoms of Mo and Si added or removed, and r²SCAN relaxed 5 of its lowest structures. The lowest of those was taken. Short anneals with that potential then found no lower arrangement of the same atoms. The search may have missed a lower structure, and kept only abrupt ones, so any mixing or further reaction of the two crystals is left out. The structure wasn't compared with a measured one.", "definitions": "The segregation energy is that of the cell with N on the lowest site found at the interface, less that with it on the lowest found in one side's interior, both in place of Si. It is negative where the dopant prefers the interface, which reaches from about 3.3 Å under the boundary to 3.4 Å over it. The boundary is the height at which Si, below, meets MoSi₂. The energies in sites count from that lowest site at the interface. Every cell is neutral and has one dopant, so in an interior too the dopants form a sheet. Its carriers can pass to the other side, 1 to 2 nm away, so that reference isn't a bulk crystal's at a set Fermi level. The shift is the doped cell's barrier for electrons less the clean cell's, from the electrostatic potential at the deep atoms of each side, so that it includes any band bending in the first 1 to 2 nm. The barrier for holes changes by as much the other way. A barrier lies between the Fermi level and a band edge of bulk Si, and is negative where the Fermi level is in that band. N was also tried in place of Mo or as an interstitial, with DFT only where the potential put that near the lowest. Sites that replace different atoms are compared at the chemical potentials that the crystals Si and MoSi₂ set.", "warnings": ["In r²SCAN the fit leaves MoSi₂ under a mean tension of 3.4 GPa, which can move a misfitting dopant's energy there by tenths of an eV from a relaxed film's.", "Some of these results are doubtful; see the notes after them."], "dopant_density_in_1e14_per_cm2": 1.59, "segregation_energy_eV": {"from the interior of Si": {"r2SCAN": -1.83, "HSE06": -1.99}, "from the interior of MoSi₂": {"r2SCAN": -3.86, "HSE06": -4.48}}, "electron_barrier_shift_eV": {"r2SCAN": 0.05, "HSE06": 0.09}, "lowest_site_at_the_interface": {"relaxed_in": "r2SCAN", "place": "the second atomic layer of Si", "sort": "in place of Si", "height_over_the_boundary_A": -2.5, "neighbours": "3 Si at 1.77 to 1.82 Å", "replaces_atom": 79, "moved_off_that_site_A": 0.6, "largest_move_of_another_atom_A": 0.7}, "partition_energy_eV": {"inside MoSi₂ less inside Si": {"r2SCAN": 2.03, "HSE06": 2.49}}, "barriers_eV": {"r2SCAN": {"clean": {"for electrons": 0.54, "for holes": 0.24}, "doped": {"for electrons": 0.59, "for holes": 0.19}}, "HSE06": {"clean": {"for electrons": 0.7, "for holes": 0.45}, "doped": {"for electrons": 0.79, "for holes": 0.36}}}, "at_a_lower_density_in_r2SCAN": {"dopant_density_in_1e14_per_cm2": 0.8, "segregation_energy_eV": {"from the interior of Si": -1.66, "from the interior of MoSi₂": -3.5}, "electron_barrier_shift_eV": 0.02, "neighbours_at_the_interface": "3 Si at 1.80 to 1.83 Å"}, "over_all_sorts_of_site_in_r2SCAN": {"lowest_sort": {"at the interface": "as an interstitial", "inside Si": "as an interstitial", "inside MoSi₂": "as an interstitial"}, "segregation_energy_eV": {"from the interior of Si": -2.24, "from the interior of MoSi₂": -3.5}, "electron_barrier_shift_eV": 0.02}, "sites": [{"relaxed_in": "r2SCAN", "place": "the interior of Si", "sort": "in place of Si", "height_over_the_boundary_A": -15.7, "neighbours": "4 Si at 1.95 to 2.17 Å", "replaces_atom": 45, "counts_as_the_interface": false, "energy_eV": {"r2SCAN": 1.94}, "raises_the_upper_ends_levels_against_the_lowers_by_eV": {"r2SCAN": 0.32}}, {"relaxed_in": "r2SCAN", "place": "the interior of Si", "sort": "in place of Si", "height_over_the_boundary_A": -15.7, "neighbours": "3 Si at 1.84 to 1.85 Å", "replaces_atom": 45, "moved_off_that_site_A": 0.5, "counts_as_the_interface": false, "energy_eV": {"r2SCAN": 1.84}, "raises_the_upper_ends_levels_against_the_lowers_by_eV": {"r2SCAN": 0.15}}, {"relaxed_in": "r2SCAN", "place": "the interior of Si", "sort": "as an interstitial", "height_over_the_boundary_A": -15.0, "neighbours": "3 Si at 1.73 to 1.77 Å", "largest_move_of_another_atom_A": 0.7, "counts_as_the_interface": false, "energy_eV": {"r2SCAN": 1.59}, "raises_the_upper_ends_levels_against_the_lowers_by_eV": {"r2SCAN": 0.24}}, {"relaxed_in": "r2SCAN", "place": "the interior of Si", "sort": "in place of Si", "height_over_the_boundary_A": -13.8, "neighbours": "3 Si at 1.83 to 1.85 Å", "replaces_atom": 47, "moved_off_that_site_A": 0.5, "counts_as_the_interface": false, "energy_eV": {"r2SCAN": 1.83, "HSE06": 1.99}, "raises_the_upper_ends_levels_against_the_lowers_by_eV": {"r2SCAN": 0.15}}, {"relaxed_in": "r2SCAN", "place": "the fifth atomic layer of Si", "sort": "in place of Si", "height_over_the_boundary_A": -8.1, "neighbours": "4 Si at 1.95 to 2.12 Å", "replaces_atom": 73, "counts_as_the_interface": false, "energy_eV": {"r2SCAN": 1.78}, "raises_the_upper_ends_levels_against_the_lowers_by_eV": {"r2SCAN": 0.33}}, {"relaxed_in": "r2SCAN", "place": "the second atomic layer of Si", "sort": "in place of Si", "height_over_the_boundary_A": -2.6, "neighbours": "3 Si at 1.76 to 1.81 Å", "replaces_atom": 79, "moved_off_that_site_A": 0.6, "largest_move_of_another_atom_A": 0.8, "counts_as_the_interface": true, "energy_eV": {"r2SCAN": 0.23}, "electron_barrier_shift_eV": {"r2SCAN": -0.01}}, {"relaxed_in": "r2SCAN", "place": "the second atomic layer of Si", "sort": "in place of Si", "height_over_the_boundary_A": -2.5, "neighbours": "3 Si at 1.77 to 1.82 Å", "replaces_atom": 79, "moved_off_that_site_A": 0.6, "largest_move_of_another_atom_A": 0.7, "counts_as_the_interface": true, "energy_eV": {"r2SCAN": 0.0, "HSE06": 0.0}, "electron_barrier_shift_eV": {"r2SCAN": 0.05, "HSE06": 0.09}}, {"relaxed_in": "r2SCAN", "place": "the second atomic layer of Si", "sort": "in place of Si", "height_over_the_boundary_A": -2.5, "neighbours": "4 Si at 1.88 to 2.08 Å", "replaces_atom": 79, "counts_as_the_interface": true, "energy_eV": {"r2SCAN": 0.26}, "electron_barrier_shift_eV": {"r2SCAN": 0.0}}, {"relaxed_in": "r2SCAN", "place": "the first atomic layer of Si", "sort": "in place of Si", "height_over_the_boundary_A": -0.4, "neighbours": "2 Si at 1.80 to 1.81 Å and 2 Mo at 2.37 to 2.41 Å", "replaces_atom": 82, "counts_as_the_interface": true, "energy_eV": {"r2SCAN": 0.22}, "electron_barrier_shift_eV": {"r2SCAN": -0.1}}, {"relaxed_in": "r2SCAN", "place": "the interface", "sort": "as an interstitial", "height_over_the_boundary_A": 0.1, "neighbours": "2 Si at 1.75 Å and 2 Mo at 2.19 Å", "counts_as_the_interface": true, "energy_eV": {"r2SCAN": -0.65, "HSE06": -0.66}, "electron_barrier_shift_eV": {"r2SCAN": 0.02, "HSE06": 0.06}}, {"relaxed_in": "r2SCAN", "place": "the interior of MoSi₂", "sort": "in place of Si", "height_over_the_boundary_A": 9.0, "neighbours": "1 Si at 1.74 Å and 4 Mo at 2.29 Å", "replaces_atom": 162, "moved_off_that_site_A": 1.0, "counts_as_the_interface": false, "energy_eV": {"r2SCAN": 3.86, "HSE06": 4.48}}, {"relaxed_in": "r2SCAN", "place": "the interior of MoSi₂", "sort": "as an interstitial", "height_over_the_boundary_A": 10.1, "neighbours": "2 Si at 1.75 Å and 2 Mo at 2.08 Å", "counts_as_the_interface": false, "energy_eV": {"r2SCAN": 2.86}}, {"relaxed_in": "r2SCAN", "place": "the interior of MoSi₂", "sort": "as an interstitial", "height_over_the_boundary_A": 10.4, "neighbours": "3 Si at 1.82 to 1.92 Å and 2 Mo at 2.01 to 2.39 Å", "counts_as_the_interface": false, "energy_eV": {"r2SCAN": 2.97}}], "change_in_an_electrons_potential_energy": {"about": "In r²SCAN, with the dopant on that lowest site: the median over the other atoms in slices of 4 Å, against the deep atoms of Si.", "height_over_the_boundary_A": [-29, -26, -22, -19, -15, -10, -6, -2, 2, 6, 11, 14], "eV": [0.0, 0.0, 0.0, 0.0, 0.0, 0.0, 0.0, -0.21, 0.0, -0.02, -0.04, -0.06]}, "structures": {"about": "Cartesian positions in Å, both relaxed in r²SCAN. The doped one has the lowest site at the interface, and began from PET-MAD's relaxed structure. Atoms count from 1.", "cell": [[3.8496, 5.4442, 0.0], [-7.6993, 5.4442, 0.0], [0.0, 0.0, 59.1566]], "boundary_z": 36.88, "held_atoms": [1, 2, 3, 4, 13, 14, 15, 16, 25, 26, 27, 28, 37, 38, 39, 40, 41, 42, 139, 140, 146, 147, 153, 154, 160, 161, 167, 168, 174, 175], "clean": ["Si -1.929 8.173 7.717", "Si -3.854 4.068 7.717", "Si -3.854 5.441 9.626", "Si -1.930 6.800 9.626", "Si -1.930 8.162 11.548", "Si -3.855 4.079 11.548", "Si -3.855 5.440 13.472", "Si -1.930 6.802 13.472", "Si -1.931 8.162 15.397", "Si -3.856 4.079 15.397", "Si -3.856 5.440 17.321", "Si -1.931 6.801 17.321", "Si 1.920 2.729 7.718", "Si -3.854 9.513 7.718", "Si 3.845 5.441 9.627", "Si -5.779 6.801 9.627", "Si 1.920 2.718 11.550", "Si -3.855 9.524 11.550", "Si 3.844 5.440 13.474", "Si -5.780 6.802 13.475", "Si 1.919 2.718 15.400", "Si -3.855 9.524 15.400", "Si 3.843 5.440 17.326", "Si -5.781 6.802 17.327", "Si -1.929 2.729 7.718", "Si -0.005 4.069 7.718", "Si -0.005 5.441 9.627", "Si 1.920 6.801 9.627", "Si -1.930 2.718 11.550", "Si -0.005 4.079 11.550", "Si -0.006 5.440 13.475", "Si 1.919 6.802 13.474", "Si -1.931 2.718 15.400", "Si -0.006 4.079 15.400", "Si -0.007 5.439 17.327", "Si 1.918 6.801 17.326", "H -1.929 7.306 6.500", "H -3.854 4.936 6.500", "H -5.779 7.306 6.501", "H -3.854 10.380 6.501", "H -1.928 1.861 6.502", "H -0.005 4.937 6.502", "Si -1.932 8.162 19.245", "Si -3.857 4.079 19.245", "Si -3.857 5.440 21.168", "Si -1.932 6.801 21.168", "Si -1.932 8.162 23.090", "Si -3.858 4.078 23.090", "Si -3.858 5.441 25.010", "Si -1.933 6.800 25.010", "Si -1.932 8.163 26.928", "Si -3.859 4.078 26.928", "Si 1.918 2.718 19.253", "Si -3.856 9.524 19.252", "Si 3.843 5.441 21.178", "Si -5.781 6.803 21.180", "Si 1.918 2.720 23.109", "Si -3.856 9.526 23.105", "Si 3.845 5.444 25.032", "Si -5.779 6.807 25.038", "Si 1.922 2.727 26.969", "Si -3.851 9.534 26.961", "Si -1.932 2.717 19.252", "Si -0.007 4.079 19.253", "Si -0.008 5.438 21.181", "Si 1.917 6.800 21.178", "Si -1.934 2.715 23.105", "Si -0.009 4.077 23.109", "Si -0.011 5.434 25.038", "Si 1.914 6.797 25.032", "Si -1.941 2.706 26.961", "Si -0.015 4.069 26.969", "Si -3.862 5.448 28.839", "Si -1.931 6.793 28.839", "Si -1.930 8.166 30.740", "Si -3.863 4.074 30.740", "Si -3.856 5.453 32.639", "Si -1.938 6.787 32.639", "Si -1.979 8.250 34.465", "Si -3.817 3.989 34.465", "Si -0.974 8.842 37.241", "Si -2.158 7.004 36.428", "Si 0.004 0.014 28.887", "Si -5.772 6.827 28.908", "Si 1.944 2.757 30.845", "Si -3.827 9.559 30.819", "Si 0.040 0.091 32.716", "Si -5.726 6.874 32.796", "Si 2.008 2.859 34.716", "Si -3.801 9.745 34.688", "Si -5.414 7.836 37.021", "Si -0.020 5.413 28.908", "Si 1.903 6.782 28.887", "Si -1.967 2.681 30.819", "Si -0.039 4.039 30.845", "Si -0.069 5.366 32.796", "Si 1.865 6.705 32.716", "Si -1.995 2.494 34.688", "Si -0.105 3.936 34.716", "Si -0.383 4.403 37.021", "Si -2.190 1.627 36.955", "Mo -5.230 5.653 38.334", "Si -5.141 5.675 40.923", "Si -2.899 6.119 39.509", "Mo -3.545 10.658 42.209", "Si -5.149 5.666 43.488", "Mo -2.556 3.829 38.359", "Si -2.568 3.867 40.921", "Si -0.334 4.302 39.590", "Mo -0.974 8.842 42.215", "Si -2.575 3.848 43.487", "Mo -0.003 2.035 38.322", "Si -0.007 2.038 40.911", "Si -5.464 7.937 39.590", "Mo 1.596 7.025 42.209", "Si -0.013 2.033 43.492", "Mo -3.242 8.410 38.359", "Si -3.230 8.372 40.921", "Si -0.974 8.842 39.658", "Mo -5.474 7.936 42.212", "Si -3.223 8.391 43.487", "Mo -0.568 6.586 38.334", "Si -0.657 6.564 40.923", "Si -2.225 1.585 39.587", "Mo -2.899 6.119 42.192", "Si -0.650 6.572 43.488", "Mo 1.905 4.759 38.322", "Si 1.908 4.757 40.911", "Si -3.573 10.654 39.587", "Mo -0.325 4.303 42.212", "Si 1.914 4.761 43.492", "Si -3.639 5.235 36.429", "Si -3.608 10.611 36.955", "Si -3.542 10.656 44.826", "Mo 1.913 4.758 46.110", "Si 1.913 4.757 48.728", "Si -3.541 10.656 47.395", "Mo -0.332 4.304 50.020", "Si -0.333 4.304 52.657", "Si 1.913 4.757 51.324", "Si -0.974 8.841 44.827", "Mo -3.220 8.387 46.106", "Si -3.220 8.387 48.728", "Si -0.974 8.841 47.394", "Mo -5.466 7.933 50.020", "Si -5.466 7.933 52.657", "Si -3.220 8.387 51.324", "Si 1.593 7.026 44.826", "Mo -0.654 6.573 46.106", "Si -0.654 6.573 48.728", "Si 1.592 7.026 47.395", "Mo -2.899 6.119 50.019", "Si -2.899 6.118 52.657", "Si -0.653 6.572 51.324", "Si -5.467 7.934 44.827", "Mo -0.012 2.036 46.110", "Si -0.012 2.036 48.728", "Si -5.465 7.934 47.395", "Mo 1.592 7.025 50.021", "Si 1.592 7.026 52.657", "Si -0.012 2.035 51.324", "Si -2.899 6.119 44.822", "Mo -5.144 5.665 46.106", "Si -5.145 5.665 48.728", "Si -2.899 6.119 47.393", "Mo -3.541 10.656 50.021", "Si -3.541 10.655 52.657", "Si -5.145 5.665 51.324", "Si -0.331 4.304 44.827", "Mo -2.578 3.851 46.106", "Si -2.578 3.850 48.728", "Si -0.333 4.304 47.395", "Mo -0.974 8.841 50.018", "Si -0.974 8.841 52.657", "Si -2.578 3.850 51.324"], "doped": ["Si -1.929 8.173 7.983", "Si -3.854 4.068 7.983", "Si -3.854 5.441 9.892", "Si -1.930 6.800 9.892", "Si -1.944 8.163 11.813", "Si -3.869 4.080 11.814", "Si -3.881 5.442 13.737", "Si -1.955 6.803 13.737", "Si -1.968 8.165 15.661", "Si -3.893 4.082 15.661", "Si -3.905 5.444 17.585", "Si -1.980 6.805 17.585", "Si 1.920 2.729 7.984", "Si -3.854 9.513 7.984", "Si 3.845 5.441 9.893", "Si -5.779 6.801 9.893", "Si 1.905 2.720 11.814", "Si -3.869 9.524 11.814", "Si 3.819 5.442 13.735", "Si -5.805 6.803 13.736", "Si 1.882 2.721 15.659", "Si -3.892 9.526 15.658", "Si 3.795 5.444 17.580", "Si -5.829 6.806 17.583", "Si -1.929 2.729 7.984", "Si -0.005 4.069 7.985", "Si -0.005 5.441 9.893", "Si 1.920 6.801 9.893", "Si -1.944 2.720 11.814", "Si -0.020 4.080 11.815", "Si -0.031 5.442 13.737", "Si 1.894 6.803 13.736", "Si -1.968 2.721 15.660", "Si -0.043 4.082 15.661", "Si -0.055 5.444 17.585", "Si 1.869 6.805 17.583", "H -1.929 7.306 6.766", "H -3.854 4.936 6.766", "H -5.779 7.306 6.768", "H -3.854 10.380 6.767", "H -1.928 1.861 6.768", "H -0.005 4.937 6.768", "Si -1.992 8.167 19.510", "Si -3.917 4.084 19.510", "Si -3.929 5.446 21.435", "Si -2.004 6.807 21.436", "Si -2.016 8.167 23.361", "Si -3.941 4.085 23.360", "Si -3.955 5.447 25.286", "Si -2.026 6.806 25.289", "Si -2.039 8.164 27.217", "Si -3.971 4.092 27.216", "Si 1.858 2.724 19.506", "Si -3.916 9.528 19.502", "Si 3.771 5.447 21.422", "Si -5.853 6.808 21.430", "Si 1.835 2.727 23.352", "Si -3.939 9.531 23.342", "Si 3.750 5.453 25.258", "Si -5.875 6.812 25.276", "Si 1.820 2.731 27.200", "Si -3.955 9.535 27.172", "Si -1.993 2.723 19.507", "Si -0.067 4.084 19.509", "Si -0.080 5.445 21.434", "Si 1.845 6.806 21.430", "Si -2.018 2.723 23.354", "Si -0.092 4.084 23.359", "Si -0.104 5.443 25.287", "Si 1.819 6.808 25.276", "Si -2.049 2.727 27.199", "Si -0.115 4.078 27.213", "Si -3.983 5.447 29.153", "Si -2.048 6.790 29.142", "Si -2.071 8.171 31.050", "Si -3.969 4.047 31.061", "Si -3.990 5.402 32.983", "Si -2.208 6.957 33.070", "N -2.521 8.047 34.449", "Si -3.639 4.202 34.998", "Si -0.794 9.036 37.079", "Si -2.130 7.504 36.083", "Si -0.117 0.029 29.067", "Si -5.899 6.840 29.140", "Si 1.797 2.777 31.067", "Si -3.962 9.553 30.958", "Si -0.055 0.007 32.864", "Si -5.859 6.810 32.957", "Si 1.932 2.848 34.773", "Si -3.705 9.417 34.647", "Si -5.445 7.901 37.059", "Si -0.130 5.428 29.146", "Si 1.792 6.800 29.110", "Si -2.053 2.679 31.050", "Si -0.182 4.112 31.110", "Si -0.261 5.520 33.045", "Si 1.776 6.678 32.920", "Si -2.001 2.524 34.826", "Si -0.130 3.950 34.795", "Si -0.265 4.363 37.076", "Si -2.172 1.544 36.993", "Mo -5.188 5.674 38.360", "Si -5.122 5.664 40.924", "Si -2.877 6.118 39.546", "Mo -3.525 10.653 42.216", "Si -5.130 5.664 43.490", "Mo -2.517 3.826 38.401", "Si -2.556 3.859 40.929", "Si -0.262 4.311 39.605", "Mo -0.960 8.834 42.211", "Si -2.562 3.850 43.490", "Mo 0.015 2.014 38.368", "Si 0.008 2.032 40.912", "Si -5.422 7.966 39.611", "Mo 1.611 7.023 42.214", "Si 0.001 2.033 43.491", "Mo -3.201 8.382 38.316", "Si -3.199 8.377 40.920", "Si -0.963 8.838 39.610", "Mo -5.453 7.930 42.217", "Si -3.207 8.388 43.490", "Mo -0.608 6.604 38.271", "Si -0.640 6.571 40.901", "Si -2.242 1.544 39.595", "Mo -2.875 6.124 42.204", "Si -0.632 6.567 43.488", "Mo 1.962 4.765 38.335", "Si 1.940 4.761 40.917", "Si -3.539 10.618 39.584", "Mo -0.309 4.305 42.216", "Si 1.933 4.757 43.495", "Si -3.161 5.652 36.838", "Si -3.551 10.457 36.868", "Si -3.526 10.656 44.826", "Mo 1.924 4.756 46.112", "Si 1.919 4.757 48.728", "Si -3.532 10.655 47.395", "Mo -0.328 4.303 50.022", "Si -0.333 4.304 52.657", "Si 1.913 4.757 51.324", "Si -0.960 8.839 44.826", "Mo -3.208 8.385 46.108", "Si -3.214 8.386 48.728", "Si -0.965 8.839 47.395", "Mo -5.461 7.932 50.022", "Si -5.466 7.933 52.657", "Si -3.220 8.387 51.324", "Si 1.607 7.027 44.827", "Mo -0.642 6.572 46.109", "Si -0.647 6.572 48.728", "Si 1.601 7.025 47.396", "Mo -2.894 6.118 50.021", "Si -2.899 6.118 52.657", "Si -0.653 6.572 51.324", "Si -5.455 7.930 44.828", "Mo -0.001 2.035 46.113", "Si -0.006 2.035 48.729", "Si -5.456 7.933 47.396", "Mo 1.597 7.025 50.022", "Si 1.592 7.026 52.657", "Si -0.012 2.035 51.324", "Si -2.886 6.117 44.824", "Mo -5.133 5.663 46.110", "Si -5.138 5.664 48.728", "Si -2.889 6.117 47.394", "Mo -3.536 10.655 50.021", "Si -3.541 10.655 52.657", "Si -5.145 5.665 51.324", "Si -0.320 4.301 44.826", "Mo -2.567 3.849 46.110", "Si -2.572 3.850 48.728", "Si -0.323 4.303 47.396", "Mo -0.969 8.840 50.021", "Si -0.974 8.841 52.657", "Si -2.578 3.850 51.324"]}, "notes_on_the_results": {"warnings": ["At the interface r²SCAN puts N 0.65 eV lower as an interstitial, so the main values aren't those of its lowest site.", "In r²SCAN a site about halfway to the interior of Si differs from the like site there by −0.16 eV, so that reference depends on its depth or its neighbours.", "Inside Si, r²SCAN puts N 0.24 eV lower as an interstitial, so the main value from there isn't counted from its lowest site.", "In r²SCAN the segregation energy from Si changes by +0.17 eV at the lower density, so the main value isn't a lone dopant's.", "Inside MoSi₂, r²SCAN puts N 1.01 eV lower as an interstitial, so the main value from there isn't counted from its lowest site.", "In r²SCAN the segregation energy from MoSi₂ changes by +0.36 eV at the lower density, so the main value isn't a lone dopant's.", "With spin, a site in the interior of Si kept a moment, but the metal turned magnetic too. It is given without spin, and so lies somewhat too high."]}, "run_times": ["r²SCAN relaxation in our DFT code, 54 runs (175 to 350 atoms): 162 to 794 s each on 16 vCPUs (AMD EPYC).", "search of the dopant's sites with the learned potential PET-MAD (175 atoms): 471 s on 16 vCPUs (Intel Xeon).", "r²SCAN single point in our DFT code, 33 runs (2 to 176 atoms): 3 to 778 s each on 16 vCPUs (AMD EPYC).", "HSE06 single point in our DFT code, 10 runs (175 to 176 atoms): 222 to 474 s each on 32 vCPUs (AMD EPYC).", "HSE06 single point in our DFT code (2 atoms): 7 s on 16 vCPUs (AMD EPYC).", "r²SCAN single point in our DFT code, 6 runs (350 atoms): 245 to 386 s each on 32 vCPUs (AMD EPYC).", "r²SCAN band edges of a bulk crystal in our DFT code, 2 runs (2 atoms): 5 s each on 16 vCPUs (AMD EPYC).", "HSE06 band edges of a bulk crystal in our DFT code (2 atoms): 7 s on 16 vCPUs (AMD EPYC)."]}